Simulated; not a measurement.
{"formula": "CaCrCuAs2", "space_group": "I-4m2", "property": "orbital make-up of the electronic states", "method": {"name": "r²SCAN, with Löwdin's projections of the states", "program": "our DFT code", "known_error": "In our tests on 61 crystals, our DFT code and VASP agreed within 0.05 eV on a centre and 1 point on a share nine times in ten, but another choice of orbitals often changes a share by 10 to 60% of itself, and typically moves a centre by 0.1 eV, or by 0.3 for an early metal's d and 0.7 for a metal's p."}, "notes": ["Our DFT code projects the states on free atoms' orbitals, made orthogonal by Löwdin's method, and our own script averages over energy, so counts and shares are approximate.", "A shell's centre is the mean energy of the middle 80% of its filled states, over all its element's atoms, and its marks are the means around their 10% and 90% points. Its count includes its share of the bonds, so a formally empty shell has one too.", "Energies are from the Fermi level, and states are counted down to −12 eV, or −17 for Cr 3d, As 4s and As 4p. A shell may have gaps between its marks, so its centre is a mean and needn't be a level. Weight in a distant band can pull a mark far out, and the centre too.", "Densities of states are of both spins, and are converged to about 5%, except beside narrow peaks and in dips. Those at the Fermi level are averaged over about 0.1 eV, so beside a steep edge they take in its tail.", "The rest of the states lies in shells that aren't named, such as most elements' outer s, or in no orbital, as between the atoms. Most metals' empty p shells aren't projected on, so their neighbours' counts and shares take in part of that weight.", "The empty d shell of Ca is projected on for the shares, and not for the counts.", "The d shell of Ca is wide enough to take in part of the neighbours' states, so its weight at the Fermi level can be too high.", "The remaining notes are on the crystal's structure and ground state.", "r²SCAN puts the magnetic metals Cr, Fe and Co too low in energy beside many of their compounds, so one that has been made can seem unstable, most of all where that element is among its competing phases.", "r²SCAN can give a metal moments that are too large, or that the real one lacks, and can choose the wrong order."], "caution": "The crystal's structure or ground state is in some doubt; see the notes after the results.", "structure": {"cell": {"a": 3.986, "c": 12.037}, "sites": [["Ca", "2a", 0, 0, 0], ["Cr", "2c", 0, 0.5, 0.25], ["Cu", "2d", 0, 0.5, 0.75], ["As", "4e", 0, 0, 0.3694]], "relaxed_in": "r²SCAN", "starting_structure": "a guess, made by putting other elements into a known structure and scaling its cell"}, "values": {"filled_shells": {"Cr 3d": {"electrons_per_atom": 5.1, "centre_eV": -2.1, "lower_mark_eV": -4.7, "upper_mark_eV": -0.5}, "Cu 3d": {"electrons_per_atom": 9.7, "centre_eV": -3.2, "lower_mark_eV": -4.3, "upper_mark_eV": -1.8}, "As 4s": {"electrons_per_atom": 1.7, "centre_eV": -11.38, "lower_mark_eV": -12.2, "upper_mark_eV": -6.6}, "As 4p": {"electrons_per_atom": 4.2, "centre_eV": -3.43, "lower_mark_eV": -5.4, "upper_mark_eV": -0.9}}, "states_at_the_fermi_level_per_eV_per_atom": 0.41, "mean_states_per_eV_per_atom_in_ranges_from_the_fermi_level": {"−1.5 to 0 eV": 0.6, "−0.3 to 0 eV": 0.45, "0 to 0.3 eV": 0.33, "0 to 1.5 eV": 0.38}, "shares_at_the_fermi_level_percent": {"Cr 3d": 38, "As 4p": 34, "Ca 3d": 11, "Cu 3d": 7, "As 4s": 3, "the rest": 7}, "states_at_the_fermi_level_per_eV_per_atom_of_its_element": {"Ca 3d": 0.23, "Cr 3d": 0.79, "Cu 3d": 0.15, "As 4s": 0.03, "As 4p": 0.35}}, "ground_state": {"method": "r²SCAN", "program": "our DFT code", "energy_above_hull_meV_per_atom": 124, "magnetic_order": "ferromagnetic", "kind_of_order_is_decided_in_this_method": false}, "notes_on_the_results": {"notes": ["Within 1.5 eV of the Fermi level the density of states, per eV and atom and averaged over about 0.1 eV, is highest (0.81) at −1.35 eV. It stays above half of that from −1.58 to +0.08 eV, which reaches beyond those 1.5 eV. Within 1.5 eV of the Fermi level it is lowest (0.20) at +0.35 eV.", "The remaining notes are on the crystal's structure and ground state.", "The magnetic order is undecided, since the lowest states are too close to rank with confidence."]}, "run_times": {"this_property": ["Our DFT code, r²SCAN single point with density of states, 2 runs (5 atoms, 9×9×9 k-mesh, 17×17×17 k-mesh for the density of states, spin-polarised): 35 to 45 s each on 16 vCPUs (AMD EPYC).", "Of these, the runs added for the analysis of the shells (methods run: r²SCAN) used 12 vCPU-minutes.", "Of these, the runs added for the analysis of the Fermi level (methods run: r²SCAN) used 9.3 vCPU-minutes.", "A calculation may also rest on runs that weren't added for it."]}}